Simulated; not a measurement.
{"formula": "PdCuSn", "space_group": "I4mm", "property": "relaxed structure and formation energy", "method": {"name": "r²SCAN", "program": "dft", "known_error": "On alloys and other crystals with few anions or none in our tests, it missed measured formation enthalpies by 0.05 eV per atom and volumes by 1.5% on average. Its competing phases and elements may have used any of our builds. Put on one zero, their energies agreed within 0.13 meV per atom in nine of ten, but about one magnetic run in fifty ended in another state."}, "notes": ["A learned potential took the relaxation's first steps, and DFT finished it. No distortion of lower symmetry was looked for, except any that an order of spins or orbitals brings, so the crystal may be unstable against one.", "The values with spin–orbit coupling rest on a further run, with no atom moved. All the others leave it out.", "The hull is built from a list of measured and predicted phases of these elements, in the same method. Most of those were relaxed by a learned potential and then loosely by DFT, which in a few left the potential's cell as it was.", "In our tests the cohesive energies of 22 transition metals missed by 0.4 eV per atom on average, and a compound carries its elements' errors in proportion.", "The states at the Fermi level are averaged over about 0.1 eV.", "The formation energy is relative to fcc Pd (ferromagnetic in r²SCAN, unlike the real metal; the moments lower that metal by about 10 meV per Pd atom), fcc Cu and grey Sn.", "Our list of phases has no other structure of this formula, so none was compared.", "r²SCAN puts grey tin, the reference for Sn, about 0.1 eV per atom too far below white tin, the metal (against the real difference in Mehl et al., arXiv:2010.07168). So a metal's formation energy can be about 0.1 eV too high for each Sn atom, as our fit to measured intermetallics also finds, with a wide scatter. That changes its energy above the hull only where elemental Sn is a competing phase."], "values": {"formation_energy_eV_per_atom": -0.223, "energy_above_hull_meV_per_atom": 113, "cohesive_energy_eV_per_atom": 3.97, "band_gap_eV": 0.0, "states_at_fermi_level_per_eV_per_atom": 0.28, "unenhanced_sommerfeld_coefficient_mJ_per_K2_per_mol_of_atoms": 0.67, "density_g_per_cm3": 9.94, "volume_Å3_per_atom": 16.07, "magnetic_order": "none", "formation_energy_with_spin_orbit_eV_per_atom": -0.217, "band_gap_with_spin_orbit_eV": 0.0, "states_at_fermi_level_with_spin_orbit_per_eV_per_atom": 0.29, "dimensions_of_bonding": 3, "is_polar": true, "nearest_neighbours_Å": {"Cu–Sn": 2.72, "Pd–Sn": 2.73}, "neighbours": {"Pd": "5 Sn (1 at 2.73 and 4 at 2.79 Å) and 5 Cu (4 at 2.74 and 1 at 2.83 Å)", "Cu": "5 Sn (1 at 2.72 and 4 at 2.80 Å) and 5 Pd (4 at 2.74 and 1 at 2.83 Å)", "Sn": "5 Cu (1 at 2.72 and 4 at 2.80 Å) and 5 Pd (1 at 2.73 and 4 at 2.79 Å)"}, "shortest_distances_of_other_pairs_Å": {"Pd–Pd": 3.41, "Cu–Cu": 3.41, "Sn–Sn": 3.41}, "lowest_mixture_of_other_formulas": [{"formula": "PdSn", "space_group": "Pnma", "share_of_atoms": 0.667, "formation_energy_eV_per_atom": -0.503, "structure_is_from": "the Materials Project"}, {"formula": "Cu", "share_of_atoms": 0.333}], "energy_above_that_mixture_meV_per_atom": 113}, "structure": {"cell": {"a": 3.412, "c": 8.282}, "sites": [["Pd", "2a", 0, 0, 0], ["Cu", "2a", 0, 0, 0.3421], ["Sn", "2a", 0, 0, 0.6702]], "relaxed_in": "r²SCAN", "before_relaxation": {"source": "a calculated one from the Alexandria database", "space_group": "I4mm", "cell": {"a": 3.446, "c": 8.397}, "sites": [["Pd", "2a", 0, 0, 0], ["Cu", "2a", 0, 0, 0.3433], ["Sn", "2a", 0, 0, 0.6706]]}}, "notes_on_the_results": {"notes": ["No lower state came from starting with parallel spins."]}, "run_times": {"relaxation_and_ground_state": ["The learned potential PET-MAD, first guess at the structure, which DFT may not use (3 atoms): 12 s on 4 vCPUs (AMD EPYC).", "r²SCAN single point, 4 runs (3 atoms): from 7 s (200 k-points, spin-polarised) to 10 s (864 k-points, spin-polarised, light settings) on 4 vCPUs (Intel Xeon), summing to 34 s.", "r²SCAN relaxation (3 atoms, 864 k-points, 6 steps): 17 s on 4 vCPUs (Intel Xeon).", "r²SCAN relaxation (3 atoms, 4,608 k-points, 7 steps): 15 s on 16 vCPUs (Intel Xeon).", "r²SCAN single point with band energies (3 atoms, 864 k-points, bands at 387 k-points): 17 s on 4 vCPUs (Intel Xeon).", "r²SCAN single point with density of states (3 atoms, 3,087 k-points): 23 s on 4 vCPUs (Intel Xeon).", "r²SCAN+SOC single point with density of states (3 atoms, 3,087 k-points): 21 s on 16 vCPUs (Intel Xeon).", "Together these used 16 vCPU-minutes."]}}